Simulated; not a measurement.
{"formula": "RbPaBi2", "space_group": "R-3m", "property": "refractive index and optical absorption", "method": {"name": "r²SCAN with spin–orbit coupling, by independent particles, with the shift that would give HSE06's gap without the coupling, and without excitons, local fields or phonons", "program": "dft", "known_error": "In our tests it missed 15 measured gaps of compounds of Tl, Pb or Bi by 0.4 eV on average, mostly too low, and eight refractive indices were 4% too high."}, "notes": ["Each transition is smeared by 0.1 eV, which limits how well an onset is placed.", "r²SCAN misplaces the f levels of Pa, so the transitions from or to them are unreliable.", "The remaining notes are on the crystal's structure and ground state.", "Few compounds of Pa have been made, so a missing competing phase is likelier than usual.", "The ground state's two gaps alone don't show whether spin–orbit coupling has inverted the bands.", "Without spin–orbit coupling, the gap in r²SCAN+rVV10 of a compound of Pb, Bi or Po can be far wider than the real one, as it is in PbTe and Bi₂Te₃.", "With spin–orbit coupling a gap in r²SCAN+rVV10 is usually too narrow, unless the bands are inverted, so it needn't be nearer the real one than the gap without."], "values": {"refractive_index_at_long_wavelengths": 3.38, "electronic_permittivity": 11.4, "refractive_index_at_589_nm": 3.43, "refractive_index_at_589_nm_by_polarisation": {"across c": 3.62, "along c": 3.19}, "birefringence_at_long_wavelengths": 0.929, "birefringence_at_589_nm": 0.429, "abbe_number": null, "onset_of_direct_absorption_at_1_per_μm_eV": 1.25, "onset_above_band_gap_eV": 0.27, "onset_of_direct_absorption_at_10_per_μm_eV": 1.43, "direct_absorption_at_589_nm_per_μm": 35, "efficiency_of_an_ideal_solar_cell_0.5_μm_thick_by_direct_absorption_percent": 23.3}, "structure": {"cell": {"a": 4.614, "c": 25.447}, "sites": [["Rb", "3a", 0, 0, 0], ["Pa", "3b", 0, 0, 0.5], ["Bi", "6c", 0, 0, 0.2309]], "relaxed_in": "r²SCAN+rVV10", "starting_structure": "a calculated one from the Alexandria database"}, "ground_state": {"method": "r²SCAN+rVV10", "program": "dft", "energy_above_hull_meV_per_atom": 3, "magnetic_order": "none"}, "notes_on_the_results": {"notes": ["Every transition is moved up by 0.62 eV, which without the coupling would make the least direct gap 1.54 eV, as in HSE06. The coupling narrows r²SCAN's least direct gap by 0.29 eV, to 0.63 eV, which the shift makes 1.25 eV. It narrows r²SCAN's band gap by 0.26 eV, and the same change turns the 1.23 eV in HSE06 into 0.98 eV.", "The polarisations' onsets lie close together: their spread, from where one reaches 1 per μm to where all do, is 0.07 eV.", "Up to 8 eV, the mean ε₂, smoothed by 0.1 eV, has peaks of 12 at 2.4 eV, 10 at 3.0 eV, 7.5 at 4.1 eV and 8.1 at 5.0 eV.", "Light of 589 nm lies above the direct gap, so the index there is the real part of a complex one, which we haven't tested and which can change fast with the wavelength. The mean index doesn't rise from 656 nm to 486, where it is 3.79 and 2.76, so it has no Abbe number.", "Sunlight (AM1.5G) offers 49.5 mA/cm² above the band gap of 0.98 eV, of which a film 500 nm thick on a mirror, with no reflection at its front, absorbs 37.1 by direct transitions. With only the radiative loss of a perfect absorber with that gap, a film's efficiency would be 23.3%.", "Without the coupling, by the same functional and shift, absorption would reach 1 per μm at 1.54 eV, which is 0.31 eV above its band gap of 1.23 eV; at 589 nm the absorption would be 25 per μm and the index 3.54; a film's efficiency would be 23.5%.", "HSE06's own gap with the coupling is 0.63 eV, where this spectrum takes 0.98."]}, "run_times": {"this_property": ["r²SCAN single point, 2 runs (4 atoms): 9 s (64 k-points) and 12 s (256 k-points) on 4 vCPUs (Intel Xeon).", "r²SCAN single point with band energies, 2 runs (4 atoms, 196 k-points): 13 s (bands at 98 k-points) and 15 s (bands at 35 k-points) on 4 vCPUs (Intel Xeon).", "HSE06 single point with band energies, 2 runs (4 atoms, 108 k-points): 32 s (bands at 1 k-point) and 42 s (bands at 6 k-points) on 16 vCPUs (Intel Xeon).", "r²SCAN+SOC single point with band energies (4 atoms, 108 k-points, with a search for the band edges over many further k-points): 4 s on 16 vCPUs (Intel Xeon).", "r²SCAN+SOC ground state and band symmetries (4 atoms, 6×6×6 k-mesh): 22 s on 16 vCPUs (Intel Xeon).", "r²SCAN+SOC single point with independent-particle optics (4 atoms, 256 k-points, 16,384-point k-mesh for the optics, 78 empty bands): 18 min on 32 vCPUs (Intel Xeon).", "r²SCAN single point with independent-particle optics (4 atoms, 256 k-points, 16,384-point k-mesh for the optics, 65 bands): 73 s on 16 vCPUs (Intel Xeon).", "r²SCAN single point with independent-particle optics (4 atoms, 256 k-points, 65 bands, k·p interpolation between the k-points): 51 s on 4 vCPUs (Intel Xeon).", "Together these used 10 vCPU-hours."]}}